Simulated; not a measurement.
{"formula": "Ga3AsSe3", "space_group": "Cm", "property": "orbital make-up of the electronic states", "method": {"name": "r²SCAN+rVV10, with Löwdin's projections of the states", "program": "our DFT code", "known_error": "In our tests on 61 crystals, our DFT code and VASP agreed within 0.05 eV on a centre and 1 point on a share nine times in ten, but another choice of orbitals often changes a share by 10 to 60% of itself, and typically moves a centre by 0.1 eV, or by 0.3 for an early metal's d and 0.7 for a metal's p."}, "notes": ["Our DFT code projects the states on free atoms' orbitals, made orthogonal by Löwdin's method, and our own script averages over energy, so counts and shares are approximate.", "A shell's centre is the mean energy of the middle 80% of its filled states, over all its element's atoms, and its marks are the means around their 10% and 90% points. Its count includes its share of the bonds, so a formally empty shell has one too.", "Energies are from the valence-band top, and states are counted down to −17 eV. A shell may have gaps between its marks, so its centre is a mean and needn't be a level. Weight in a distant band can pull a mark far out, and the centre too.", "The shares of the highest filled and the lowest empty state are means over any states that are degenerate with them. Those within 0.3 eV can differ, since a flatter band nearby can outweigh that state.", "The rest of the states lies in shells that aren't named, such as most elements' outer s, or in no orbital, as between the atoms.", "These states are calculated without spin–orbit coupling, which would split Se 4p."], "caution": "The crystal's structure or ground state is in some doubt; see the notes after the results.", "structure": {"cell": {"a": 12.975, "b": 3.88, "c": 6.787, "beta": 99.2}, "sites": [["Ga", "2a", 0, 0, 0], ["Ga", "2a", 0.2313, 0, 0.7664], ["Ga", "2a", 0.4937, 0, 0.5056], ["As", "2a", 0.4231, 0, 0.8157], ["Se", "2a", 0.1821, 0, 0.0816], ["Se", "2a", 0.6821, 0, 0.5427], ["Se", "2a", 0.9213, 0, 0.3095]], "relaxed_in": "r²SCAN+rVV10", "starting_structure": "a calculated one, made by putting other elements into a structure from the Materials Project or the Crystallography Open Database and relaxing it with the learned potential PET-OMat"}, "values": {"filled_shells": {"Ga 4s": {"electrons_per_atom": 1.0, "centre_eV": -7.61, "lower_mark_eV": -13.6, "upper_mark_eV": -4.5}, "Ga 4p": {"electrons_per_atom": 1.8, "centre_eV": null, "lower_mark_eV": null, "upper_mark_eV": -2.1}, "As 4s": {"electrons_per_atom": 1.4, "centre_eV": -11.35, "lower_mark_eV": -13.1, "upper_mark_eV": -6.8}, "As 4p": {"electrons_per_atom": 3.7, "centre_eV": -3.45, "lower_mark_eV": -7.0, "upper_mark_eV": -1.5}, "Se 4p": {"electrons_per_atom": 4.4, "centre_eV": -3.2, "lower_mark_eV": -6.4, "upper_mark_eV": -1.1}}, "shares_within_0.3_eV_of_the_valence_band_top_percent": {"Se 4p": 84, "As 4p": 12, "Ga 4p": 2, "the rest": 1}, "shares_within_0.3_eV_of_the_conduction_band_bottom_percent": {"Ga 4s": 45, "Se 4p": 19, "Ga 4p": 10, "As 4s": 9, "As 4p": 3, "the rest": 14}, "shares_of_the_highest_filled_state_percent": {"Se 4p": 82, "As 4p": 16, "Ga 4p": 1, "the rest": 1}, "shares_of_the_lowest_empty_state_percent": {"Ga 4s": 50, "Se 4p": 16, "As 4s": 11, "Ga 4p": 8, "As 4p": 1, "the rest": 15}}, "ground_state": {"method": "r²SCAN+rVV10", "program": "our DFT code", "energy_above_hull_meV_per_atom": 10, "magnetic_order": "none"}, "notes_on_the_results": {"notes": ["Part of Ga 4p lies far down, among the s bands, which pull its lower mark down to −13.5 eV, and can pull its centre too, which comes out at −5.70 eV, so neither is given as a value.", "The remaining notes are on the crystal's structure and ground state.", "At its size, the gap in r²SCAN+rVV10 is typically 20 to 40% too narrow, by our tests, and can be under half the real one."]}, "run_times": {"this_property": ["Our DFT code, r²SCAN+rVV10 single point with density of states (7 atoms, 320 k-points, 2,025-point k-mesh for the density of states): 57 s on 16 vCPUs (AMD EPYC)."]}}